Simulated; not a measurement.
{"formula": "Rb2ScPuS4", "space_group": "P2/m", "property": "Bader charges", "method": {"name": "r²SCAN+rVV10, with Bader's analysis of the density", "program": "our DFT code", "known_error": "In our tests on over 100 crystals, our DFT code's and VASP's mean charges of an element differed by 0.01 e in the median, and by about 0.3 e at most, in perchlorates, where our DFT code's match a calculation with all the electrons."}, "notes": ["A Bader charge is not an oxidation state: in a salt it's usually smaller, and in an alloy it also counts how the atoms share the space.", "Our own script averages the atoms' charges, and gives any maximum of the density on a bond between two like atoms of a non-metal or metalloid to those atoms.", "The values leave out spin–orbit coupling.", "The remaining notes are on the crystal's structure and ground state.", "A partly filled 5f shell has several states in r²SCAN, and a calculation can end in one that is up to 0.1 eV per atom above the lowest, with another gap and another ranking of the magnetic orders.", "r²SCAN puts the filled 5f levels of plutonium too high and the empty ones too low, so the real gap may be much wider than r²SCAN's.", "With spin–orbit coupling a gap in r²SCAN+rVV10 is usually too narrow, so it needn't be nearer the real one than the gap without.", "r²SCAN+rVV10 can choose the wrong magnetic order, or give one to a crystal that really has none."], "caution": "The crystal's structure or ground state is in some doubt; see the notes after the results.", "values": {"mean_charges_e": {"Rb": 0.79, "Sc": 1.9, "Pu": 1.82, "S": -1.32}, "mean_basin_volumes_Å3": {"Rb": 26.9, "Sc": 10.7, "Pu": 20.4, "S": 31.2}}, "structure": {"cell": {"a": 6.959, "b": 3.984, "c": 7.9, "beta": 106.76}, "sites": [["Rb", "1a", 0, 0, 0], ["Rb", "1e", 0.5, 0.5, 0], ["Sc", "1f", 0, 0.5, 0.5], ["Pu", "1g", 0.5, 0, 0.5], ["S", "2m", 0.2141, 0, 0.6864], ["S", "2n", 0.2511, 0.5, 0.3077]], "relaxed_in": "r²SCAN+rVV10", "starting_structure": "a calculated one from the Alexandria database"}, "ground_state": {"method": "r²SCAN+rVV10", "program": "our DFT code", "energy_above_hull_meV_per_atom": 19, "magnetic_order": "antiferromagnetic"}, "notes_on_the_results": {"notes": ["The remaining notes are on the crystal's structure and ground state.", "The ground state's moments on plutonium are the spins alone, without the orbital moments that spin–orbit coupling brings. The real moments on plutonium, and their order, may be quite different, or they may vanish.", "The ground state's band edges weren't searched for again with spin–orbit coupling, so its gap with that may be too wide."]}, "run_times": {"this_property": ["Our DFT code, r²SCAN+rVV10 single point with Bader charges (32 atoms, 50 k-points, spin-polarised): 99 s on 16 vCPUs (Intel Xeon)."]}}